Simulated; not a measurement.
{"formula": "Y5ScAg4", "space_group": "P4/mmm", "property": "magnetic ground state among collinear orders", "method": {"name": "r²SCAN", "program": "dft", "known_error": "On metals with no moment on V to Ni or in an f shell in our tests, it told rightly whether a magnet has a net moment or is an antiferromagnet in 4 of 7, gave moments to 7 of 18 that have no magnetic order, and made weak magnets' moments several times too large. Its competing phases and elements may have used any of our builds. Put on one zero, their energies agreed within 0.13 meV per atom in nine of ten, but about one magnetic run in fifty ended in another state."}, "notes": ["The moments are spins alone, and a site's is that within a sphere whose radius is about 0.4 of its atom's shortest bond.", "A label such as Y3 counts that element's sites, in the structure's order.", "r²SCAN can give a metal moments that are too large, or that the real one lacks, and can choose the wrong order."], "caution": "Some of these results are doubtful; see the notes after them.", "structure": {"cell": {"a": 3.596, "c": 19.387}, "sites": [["Y", "1a", 0, 0, 0], ["Y", "2g", 0, 0, 0.1889], ["Y", "2g", 0, 0, 0.3781], ["Sc", "1d", 0.5, 0.5, 0.5], ["Ag", "2h", 0.5, 0.5, 0.0936], ["Ag", "2h", 0.5, 0.5, 0.2852]], "relaxed_in": "r²SCAN", "starting_structure": "a calculated one from the Alexandria database"}, "values": {"magnetic_order": "antiferromagnetic", "kind_of_order_is_decided_in_this_method": true, "net_moment_μB_per_formula_unit": 0.0, "site_moments_μB": {"Y3": [0.19, -0.19], "Sc": [0.73, -0.73]}, "list_of_orders": [{"order": "the ground state's order (spins opposed in none of the Sc–Sc pairs at 3.60 Å and all at 19.31 Å)", "energy_meV_per_magnetic_atom": -12.4}, {"order": "parallel spins", "energy_meV_per_magnetic_atom": 0}, {"order": "spins opposed in half of the Sc–Sc pairs at 3.60 Å and all at 19.31 Å (0.3 μB on Sc)", "energy_meV_per_magnetic_atom": 74}, {"order": "spins opposed in half of the Sc–Sc pairs at 3.60 Å and none at 19.31 Å (0.3 μB on Sc)", "energy_meV_per_magnetic_atom": 83}]}, "ground_state": {"method": "r²SCAN", "program": "dft", "energy_above_hull_meV_per_atom": 24}, "notes_on_the_results": {"notes": ["By their coarse meshes of k-points, the list's energies can be several meV off.", "Spins are parallel out to 19.37 Å, and opposed in all of the Sc–Sc pairs at 19.39 Å and in all at 19.72 Å. The spins form alternating (001) layers, 19.4 Å apart.", "This is the lowest state found from seven collinear starts. The list's distances and energies, per Sc, are from rougher runs with fewer k-points, on the structure relaxed from parallel spins. With the two compared states relaxed and with the full k-points, this state lies 4.8 meV per Sc below parallel spins. The list leaves out the state without moments, which lies at +89."]}}